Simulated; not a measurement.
{"material": "amorphous Ga₀.₇Sc₀.₃O₁.₅ on GaN", "family": "amorphous insulators on GaN and silicon carbide", "design": {"channel": "GaN", "host": "Ga", "guest": "Sc", "share": 0.3, "nitrogen": 0}, "what": "one periodic stack of amorphous Ga₀.₇Sc₀.₃O₁.₅ and GaN(0001), with two interfaces", "formula": "Ga155Sc15H18N120O84", "method": "Quenched from the melt with the learned potential PET-MAD, and partly relaxed in r²SCAN with the channel's inner planes held. The barriers use this stack's line-up, HSE06 edges for the channel, and dielectric-dependent PBE0 edges for the vibrating glass. The channel is two mirrored halves, whose backs are capped with hydrogen and face each other across a gap.", "check_against_measurements": {"summary": "Barriers for holes were compared with 18 photoemission values from three groups, mostly of simple oxides on GaN. A change of insulator within one group's values was 0.63 eV off, against 1.03 eV for predicting no change, but among the metal oxides alone it was hardly better than predicting no change. Barriers for electrons failed the same check (1.6 eV off, no better than no change), and oxynitrides, the interface's own dipole and the other properties are unchecked.", "properties": {"barrier for holes": {"bar": "missed, with an error in a change of 0.63 eV, where 0.5 was allowed and predicting no change gives 1.03", "least_change_taken_as_resolved": "0.65 eV"}}, "failed": {"barrier for electrons": "an error in a change of 1.63 eV, against a bar of 0.50 and 1.60 for predicting no change"}}, "known_limit": "Against 12 measured cases on GaN and SiC, ten of this method's conduction edges were within about 0.8 eV, as often high as low. MgO's was about 3 eV too low, and that of an oxide of Al and Ti 1.5 eV too high. So a change in the barrier for electrons between insulators was no better than predicting none.", "caveats": ["By our own rule, a cell is partly crystallised if its cations' strongest Bragg peak is over half a perfect crystal's. Glassy ones have 0.15 to 0.4 of it, and some lie between.", "The hybrid's gaps of these glasses can miss those of real films by about 2 eV either way. Silica's is 9.9 eV against a measured 8.9 (Afanas'ev and Stesmans, 2000), and MgO's barriers on GaN are 2.3 eV for holes and 0.1 for electrons, against a measured 1.2 and 2.8 (Supardan and colleagues, 2019)."], "against_photoemission": "This very pair wasn't compared. In the check's Ga₂O₃ on GaN, the insulator's conduction edge over the channel's valence edge is 0.38 eV below one group's measured value, and the barrier for holes is within 0.1 eV of one group's measured value. This design may miss by another amount.", "quench_ps": 13.8, "partly_crystallised": false, "strongest_bragg_peak_of_the_cations": 0.181, "barriers_ev": {"electrons": 0.754, "holes": 1.231}, "r2scan_gap_at_one_k_point_ev": 2.075, "largest_force_left_ev_angstrom": 0.029, "structure_from_learned_potential": {"lattice_angstrom": [[9.567, 5.524, 0.0], [-9.567, 5.524, 0.0], [0.0, 0.0, 48.327]], "sites_fractional": [["Ga", 0.0076, 0.5032, 0.5802], ["Ga", 0.1763, 0.8383, 0.5807], ["Ga", 0.008, 0.0052, 0.5786], ["Ga", 0.1797, 0.34, 0.5802], ["Ga", 0.3402, 0.6674, 0.5804], ["Ga", 0.3401, 0.1656, 0.5795], ["Ga", 0.5107, 0.5032, 0.5819], ["Ga", 0.6741, 0.837, 0.5787], ["Ga", 0.5074, 0.9994, 0.5816], ["Ga", 0.6772, 0.3327, 0.5809], ["Ga", 0.8396, 0.6674, 0.5805], ["Ga", 0.8363, 0.163, 0.5778], ["N", 0.1742, 0.6687, 0.5674], ["N", 0.3421, 0.0009, 0.5669], ["N", 0.1761, 0.1721, 0.5665], ["N", 0.345, 0.504, 0.5671], ["N", 0.5052, 0.8337, 0.567], ["N", 0.5089, 0.3356, 0.5687], ["N", 0.6737, 0.6681, 0.5674], ["N", 0.8402, 0.9999, 0.5653], ["N", 0.6694, 0.1651, 0.5665], ["N", 0.8402, 0.5016, 0.5669], ["N", 0.0061, 0.8357, 0.5676], ["N", 0.0083, 0.3354, 0.568], ["Ga", 0.1677, 0.6671, 0.527], ["Ga", 0.3345, 0.9998, 0.5269], ["Ga", 0.168, 0.1677, 0.5265], ["Ga", 0.3352, 0.5008, 0.5269], ["Ga", 0.5003, 0.8337, 0.5268], ["Ga", 0.5014, 0.3341, 0.5275], ["Ga", 0.6673, 0.6664, 0.5269], ["Ga", 0.834, 0.9997, 0.5258], ["Ga", 0.6658, 0.1661, 0.5266], ["Ga", 0.834, 0.5001, 0.5268], ["Ga", 0.0007, 0.8333, 0.527], ["Ga", 0.0015, 0.3341, 0.5269], ["N", 0.0, 0.5, 0.5136], ["N", 0.1667, 0.8333, 0.5136], ["N", 0.0, 0.0, 0.5136], ["N", 0.1667, 0.3333, 0.5136], ["N", 0.3333, 0.6667, 0.5136], ["N", 0.3333, 0.1667, 0.5136], ["N", 0.5, 0.5, 0.5136], ["N", 0.6667, 0.8333, 0.5136], ["N", 0.5, 0.0, 0.5136], ["N", 0.6667, 0.3333, 0.5136], ["N", 0.8333, 0.6667, 0.5136], ["N", 0.8333, 0.1667, 0.5136], ["Ga", 0.0, 0.5, 0.4731], ["Ga", 0.1667, 0.8333, 0.4731], ["Ga", 0.0, 0.0, 0.4731], ["Ga", 0.1667, 0.3333, 0.4731], ["Ga", 0.3333, 0.6667, 0.4731], ["Ga", 0.3333, 0.1667, 0.4731], ["Ga", 0.5, 0.5, 0.4731], ["Ga", 0.6667, 0.8333, 0.4731], ["Ga", 0.5, 0.0, 0.4731], ["Ga", 0.6667, 0.3333, 0.4731], ["Ga", 0.8333, 0.6667, 0.4731], ["Ga", 0.8333, 0.1667, 0.4731], ["N", 0.1667, 0.6667, 0.4598], ["N", 0.3333, 1.0, 0.4598], ["N", 0.1667, 0.1667, 0.4598], ["N", 0.3333, 0.5, 0.4598], ["N", 0.5, 0.8333, 0.4598], ["N", 0.5, 0.3333, 0.4598], ["N", 0.6667, 0.6667, 0.4598], ["N", 0.8333, 1.0, 0.4598], ["N", 0.6667, 0.1667, 0.4598], ["N", 0.8333, 0.5, 0.4598], ["N", 0.0, 0.8333, 0.4598], ["N", 1.0, 0.3333, 0.4598], ["Ga", 0.1667, 0.6667, 0.4194], ["Ga", 0.3333, 1.0, 0.4194], ["Ga", 0.1667, 0.1667, 0.4194], ["Ga", 0.3333, 0.5, 0.4194], ["Ga", 0.5, 0.8333, 0.4194], ["Ga", 0.5, 0.3333, 0.4194], ["Ga", 0.6667, 0.6667, 0.4194], ["Ga", 0.8333, 1.0, 0.4194], ["Ga", 0.6667, 0.1667, 0.4194], ["Ga", 0.8333, 0.5, 0.4194], ["Ga", 0.0, 0.8333, 0.4194], ["Ga", 1.0, 0.3333, 0.4194], ["N", 0.0, 0.5, 0.4061], ["N", 0.1667, 0.8333, 0.4061], ["N", 0.0, 0.0, 0.4061], ["N", 0.1667, 0.3333, 0.4061], ["N", 0.3333, 0.6667, 0.4061], ["N", 0.3333, 0.1667, 0.4061], ["N", 0.5, 0.5, 0.4061], ["N", 0.6667, 0.8333, 0.4061], ["N", 0.5, 0.0, 0.4061], ["N", 0.6667, 0.3333, 0.4061], ["N", 0.8333, 0.6667, 0.4061], ["N", 0.8333, 0.1667, 0.4061], ["Ga", 0.0, 0.5, 0.3656], ["Ga", 0.1667, 0.8333, 0.3656], ["Ga", 0.0, 0.0, 0.3656], ["Ga", 0.1667, 0.3333, 0.3656], ["Ga", 0.3333, 0.6667, 0.3656], ["Ga", 0.3333, 0.1667, 0.3656], ["Ga", 0.5, 0.5, 0.3656], ["Ga", 0.6667, 0.8333, 0.3656], ["Ga", 0.5, 0.0, 0.3656], ["Ga", 0.6667, 0.3333, 0.3656], ["Ga", 0.8333, 0.6667, 0.3656], ["Ga", 0.8333, 0.1667, 0.3656], ["N", 0.1667, 0.6667, 0.3524], ["N", 0.3333, 1.0, 0.3524], ["N", 0.1667, 0.1667, 0.3524], ["N", 0.3333, 0.5, 0.3524], ["N", 0.5, 0.8333, 0.3524], ["N", 0.5, 0.3333, 0.3524], ["N", 0.6667, 0.6667, 0.3524], ["N", 0.8333, 1.0, 0.3524], ["N", 0.6667, 0.1667, 0.3524], ["N", 0.8333, 0.5, 0.3524], ["N", 0.0, 0.8333, 0.3524], ["N", 1.0, 0.3333, 0.3524], ["H", 0.3333, 1.0, 0.3313], ["H", 0.1667, 0.1667, 0.3313], ["H", 0.3333, 0.5, 0.3313], ["H", 0.5, 0.8333, 0.3313], ["H", 0.6667, 0.6667, 0.3313], ["H", 0.6667, 0.1667, 0.3313], ["H", 0.8333, 0.5, 0.3313], ["H", 0.0, 0.8333, 0.3313], ["H", 1.0, 0.3333, 0.3313], ["Ga", 0.9993, 0.5005, 0.0002], ["Ga", 0.1597, 0.8299, 0.0017], ["Ga", 0.9898, 0.9936, 0.0008], ["Ga", 0.1652, 0.3313, 0.9956], ["Ga", 0.3272, 0.6661, 0.0005], ["Ga", 0.329, 0.1615, 0.9998], ["Ga", 0.5013, 0.4971, 0.9974], ["Ga", 0.6601, 0.8266, 0.9984], ["Ga", 0.4952, 0.9924, 0.0025], ["Ga", 0.6616, 0.3282, 0.0017], ["Ga", 0.8304, 0.668, 0.9994], ["Ga", 0.8297, 0.1631, 0.0002], ["N", 0.1625, 0.6649, 0.0144], ["N", 0.3286, 0.9966, 0.0137], ["N", 0.162, 0.1642, 0.0117], ["N", 0.3317, 0.497, 0.0104], ["N", 0.4958, 0.826, 0.0143], ["N", 0.4944, 0.3289, 0.013], ["N", 0.6627, 0.6619, 0.0128], ["N", 0.8234, 0.9946, 0.0138], ["N", 0.6636, 0.1637, 0.014], ["N", 0.8295, 0.4983, 0.0128], ["N", 0.9943, 0.8306, 0.0142], ["N", 0.0002, 0.3325, 0.0119], ["Ga", 0.1665, 0.6665, 0.0542], ["Ga", 0.3328, 0.9999, 0.054], ["Ga", 0.166, 0.167, 0.0528], ["Ga", 0.3332, 0.499, 0.0523], ["Ga", 0.5001, 0.8318, 0.054], ["Ga", 0.4991, 0.3333, 0.0535], ["Ga", 0.666, 0.6661, 0.0531], ["Ga", 0.8313, 0.9988, 0.0537], ["Ga", 0.667, 0.1665, 0.0541], ["Ga", 0.8333, 0.5005, 0.0535], ["Ga", 0.9988, 0.8328, 0.0541], ["Ga", 0.0009, 0.3333, 0.0529], ["N", 0.0, 0.5, 0.067], ["N", 0.1667, 0.8333, 0.067], ["N", 0.0, 0.0, 0.067], ["N", 0.1667, 0.3333, 0.067], ["N", 0.3333, 0.6667, 0.067], ["N", 0.3333, 0.1667, 0.067], ["N", 0.5, 0.5, 0.067], ["N", 0.6667, 0.8333, 0.067], ["N", 0.5, 0.0, 0.067], ["N", 0.6667, 0.3333, 0.067], ["N", 0.8333, 0.6667, 0.067], ["N", 0.8333, 0.1667, 0.067], ["Ga", 0.0, 0.5, 0.1075], ["Ga", 0.1667, 0.8333, 0.1075], ["Ga", 0.0, 0.0, 0.1075], ["Ga", 0.1667, 0.3333, 0.1075], ["Ga", 0.3333, 0.6667, 0.1075], ["Ga", 0.3333, 0.1667, 0.1075], ["Ga", 0.5, 0.5, 0.1075], ["Ga", 0.6667, 0.8333, 0.1075], ["Ga", 0.5, 0.0, 0.1075], ["Ga", 0.6667, 0.3333, 0.1075], ["Ga", 0.8333, 0.6667, 0.1075], ["Ga", 0.8333, 0.1667, 0.1075], ["N", 0.1667, 0.6667, 0.1207], ["N", 0.3333, 1.0, 0.1207], ["N", 0.1667, 0.1667, 0.1207], ["N", 0.3333, 0.5, 0.1207], ["N", 0.5, 0.8333, 0.1207], ["N", 0.5, 0.3333, 0.1207], ["N", 0.6667, 0.6667, 0.1207], ["N", 0.8333, 1.0, 0.1207], ["N", 0.6667, 0.1667, 0.1207], ["N", 0.8333, 0.5, 0.1207], ["N", 0.0, 0.8333, 0.1207], ["N", 1.0, 0.3333, 0.1207], ["Ga", 0.1667, 0.6667, 0.1612], ["Ga", 0.3333, 1.0, 0.1612], ["Ga", 0.1667, 0.1667, 0.1612], ["Ga", 0.3333, 0.5, 0.1612], ["Ga", 0.5, 0.8333, 0.1612], ["Ga", 0.5, 0.3333, 0.1612], ["Ga", 0.6667, 0.6667, 0.1612], ["Ga", 0.8333, 1.0, 0.1612], ["Ga", 0.6667, 0.1667, 0.1612], ["Ga", 0.8333, 0.5, 0.1612], ["Ga", 0.0, 0.8333, 0.1612], ["Ga", 1.0, 0.3333, 0.1612], ["N", 0.0, 0.5, 0.1745], ["N", 0.1667, 0.8333, 0.1745], ["N", 0.0, 0.0, 0.1745], ["N", 0.1667, 0.3333, 0.1745], ["N", 0.3333, 0.6667, 0.1745], ["N", 0.3333, 0.1667, 0.1745], ["N", 0.5, 0.5, 0.1745], ["N", 0.6667, 0.8333, 0.1745], ["N", 0.5, 0.0, 0.1745], ["N", 0.6667, 0.3333, 0.1745], ["N", 0.8333, 0.6667, 0.1745], ["N", 0.8333, 0.1667, 0.1745], ["Ga", 0.0, 0.5, 0.215], ["Ga", 0.1667, 0.8333, 0.215], ["Ga", 0.0, 0.0, 0.215], ["Ga", 0.1667, 0.3333, 0.215], ["Ga", 0.3333, 0.6667, 0.215], ["Ga", 0.3333, 0.1667, 0.215], ["Ga", 0.5, 0.5, 0.215], ["Ga", 0.6667, 0.8333, 0.215], ["Ga", 0.5, 0.0, 0.215], ["Ga", 0.6667, 0.3333, 0.215], ["Ga", 0.8333, 0.6667, 0.215], ["Ga", 0.8333, 0.1667, 0.215], ["N", 0.1667, 0.6667, 0.2282], ["N", 0.3333, 1.0, 0.2282], ["N", 0.1667, 0.1667, 0.2282], ["N", 0.3333, 0.5, 0.2282], ["N", 0.5, 0.8333, 0.2282], ["N", 0.5, 0.3333, 0.2282], ["N", 0.6667, 0.6667, 0.2282], ["N", 0.8333, 1.0, 0.2282], ["N", 0.6667, 0.1667, 0.2282], ["N", 0.8333, 0.5, 0.2282], ["N", 0.0, 0.8333, 0.2282], ["N", 1.0, 0.3333, 0.2282], ["H", 0.3333, 1.0, 0.2493], ["H", 0.1667, 0.1667, 0.2493], ["H", 0.3333, 0.5, 0.2493], ["H", 0.5, 0.8333, 0.2493], ["H", 0.6667, 0.6667, 0.2493], ["H", 0.6667, 0.1667, 0.2493], ["H", 0.8333, 0.5, 0.2493], ["H", 0.0, 0.8333, 0.2493], ["H", 1.0, 0.3333, 0.2493], ["O", 0.7375, 0.3166, 0.8187], ["O", 0.9876, 0.2907, 0.9127], ["O", 0.1555, 0.5845, 0.6911], ["O", 0.1377, 0.8302, 0.9636], ["O", 0.0441, 0.6154, 0.7617], ["O", 0.0173, 0.0523, 0.6159], ["O", 0.8721, 0.0637, 0.7454], ["Ga", 0.8548, 0.0164, 0.636], ["Ga", 0.9519, 0.4406, 0.9031], ["O", 0.9553, 0.79, 0.8926], ["Ga", 0.4831, 0.7976, 0.9448], ["O", 0.8443, 0.9852, 0.9119], ["Ga", 0.4981, 0.2925, 0.9408], ["O", 0.7778, 0.056, 0.8582], ["O", 0.3552, 0.4668, 0.6766], ["O", 0.2272, 0.8499, 0.7228], ["Ga", 0.8713, 0.5169, 0.7444], ["O", 0.9165, 0.1645, 0.6627], ["O", 0.2819, 0.068, 0.8784], ["Sc", 0.723, 0.9984, 0.7782], ["Ga", 0.9252, 0.3967, 0.8327], ["Ga", 0.1998, 0.0062, 0.717], ["Ga", 0.1864, 0.181, 0.6313], ["Ga", 0.2364, 0.484, 0.7041], ["O", 0.6892, 0.8533, 0.6169], ["Sc", 0.567, 0.6282, 0.7001], ["O", 0.8849, 0.0257, 0.803], ["Sc", 0.8879, 0.7676, 0.6874], ["O", 0.0407, 0.5574, 0.8169], ["O", 0.4811, 0.2349, 0.7801], ["O", 0.7088, 0.3292, 0.6183], ["O", 0.4482, 0.4545, 0.7737], ["O", 0.4943, 0.2471, 0.6627], ["O", 0.1708, 0.8328, 0.6185], ["Ga", 0.0524, 0.2134, 0.8011], ["Sc", 0.9961, 0.2252, 0.8724], ["Ga", 0.1676, 0.7003, 0.942], ["Sc", 0.428, 0.9988, 0.8919], ["Ga", 0.7852, 0.6728, 0.8753], ["O", 0.9018, 0.624, 0.7138], ["O", 0.4123, 0.6199, 0.9212], ["O", 0.8235, 0.6615, 0.9604], ["Sc", 0.3834, 0.2879, 0.6896], ["O", 0.2701, 0.8723, 0.919], ["O", 0.5748, 0.9807, 0.8075], ["Ga", 0.0906, 0.9721, 0.8849], ["Ga", 0.5389, 0.5625, 0.9271], ["O", 0.5133, 0.4612, 0.9597], ["Ga", 0.2204, 0.7908, 0.6865], ["O", 0.6247, 0.7808, 0.9612], ["O", 0.0013, 0.5365, 0.9624], ["O", 0.3799, 0.8615, 0.6656], ["O", 0.744, 0.7951, 0.855], ["Ga", 0.8264, 0.5024, 0.9504], ["Sc", 0.6637, 0.4178, 0.6497], ["Ga", 0.6949, 0.7115, 0.6396], ["O", 0.0616, 0.9117, 0.7495], ["O", 0.8261, 0.1608, 0.9619], ["O", 0.5682, 0.9382, 0.9173], ["O", 0.133, 0.5723, 0.9132], ["Sc", 0.9721, 0.1396, 0.9405], ["O", 0.3417, 0.1515, 0.9608], ["O", 0.8114, 0.4635, 0.9144], ["O", 0.1952, 0.1985, 0.6683], ["Ga", 0.1134, 0.5307, 0.7864], ["O", 0.8474, 0.8697, 0.6571], ["Ga", 0.6094, 0.0406, 0.8441], ["O", 0.5383, 0.7135, 0.6596], ["O", 0.6684, 0.3263, 0.9622], ["O", 0.3369, 0.1866, 0.7255], ["Ga", 0.9355, 0.2608, 0.7432], ["O", 0.5045, 0.9738, 0.9654], ["Ga", 0.4748, 0.8192, 0.6396], ["O", 0.2042, 0.1994, 0.7993], ["O", 0.0322, 0.7054, 0.6692], ["Sc", 0.6663, 0.8814, 0.8878], ["Ga", 0.0371, 0.1597, 0.6881], ["Ga", 0.6667, 0.2733, 0.7831], ["O", 0.4584, 0.3344, 0.8384], ["O", 0.0527, 0.3443, 0.774], ["O", 0.6899, 0.6946, 0.9071], ["O", 0.5649, 0.1633, 0.8608], ["O", 0.3571, 0.6566, 0.6189], ["O", 0.5328, 0.4428, 0.7148], ["Ga", 0.4314, 0.6072, 0.7636], ["Ga", 0.3789, 0.5212, 0.6389], ["O", 0.2936, 0.8841, 0.7825], ["Sc", 0.2129, 0.4421, 0.921], ["O", 0.8205, 0.1439, 0.6152], ["O", 0.7023, 0.4259, 0.7601], ["O", 0.2084, 0.3285, 0.8855], ["O", 0.0064, 0.5095, 0.6191], ["Ga", 0.9112, 0.9266, 0.7361], ["O", 0.3154, 0.1385, 0.6173], ["O", 0.9048, 0.3891, 0.7244], ["O", 0.5176, 0.1596, 0.9195], ["O", 0.3086, 0.6906, 0.9625], ["O", 0.473, 0.3829, 0.9092], ["O", 0.7499, 0.5181, 0.8576], ["O", 0.9123, 0.3619, 0.8691], ["O", 0.3934, 0.5943, 0.7259], ["O", 0.0996, 0.0209, 0.9224], ["Ga", 0.632, 0.3422, 0.8476], ["O", 0.4997, 0.8932, 0.8669], ["O", 0.7509, 0.1856, 0.7663], ["O", 0.5539, 0.8024, 0.769], ["O", 0.0935, 0.3032, 0.714], ["O", 0.1555, 0.3202, 0.9568], ["O", 0.0288, 0.0565, 0.8592], ["O", 0.0133, 0.286, 0.8311], ["Ga", 0.1509, 0.8086, 0.7586], ["Sc", 0.3685, 0.0312, 0.6468], ["Ga", 0.8627, 0.9641, 0.8396], ["Ga", 0.5012, 0.3535, 0.7488], ["Ga", 0.4175, 0.8313, 0.7894], ["Sc", 0.8741, 0.316, 0.6376], ["O", 0.2418, 0.9831, 0.679], ["O", 0.5374, 0.5242, 0.6214], ["Ga", 0.388, 0.3037, 0.8026], ["Sc", 0.35, 0.275, 0.8765], ["O", 0.3068, 0.6283, 0.7862], ["O", 0.7582, 0.7758, 0.7181], ["Sc", 0.8754, 0.8368, 0.9318], ["O", 0.2287, 0.3583, 0.6186], ["O", 0.6984, 0.6004, 0.6703], ["O", 0.0197, 0.9941, 0.7033], ["O", 0.8393, 0.6568, 0.6194], ["Ga", 0.0152, 0.6786, 0.6316], ["Ga", 0.2286, 0.988, 0.9407], ["O", 0.4924, 0.9754, 0.6196], ["Ga", 0.9612, 0.5189, 0.6932], ["O", 0.8281, 0.4094, 0.6674], ["O", 0.9461, 0.9735, 0.9642], ["Sc", 0.6451, 0.1163, 0.9419]]}, "structure_after_r2scan": {"lattice_angstrom": [[9.567, 5.524, 0.0], [-9.567, 5.524, 0.0], [0.0, 0.0, 48.327]], "sites_fractional": [["Ga", 0.0064, 0.5039, 0.5806], ["Ga", 0.1746, 0.8386, 0.5811], ["Ga", 0.0064, 0.0057, 0.5791], ["Ga", 0.1782, 0.3405, 0.5805], ["Ga", 0.3388, 0.6679, 0.5806], ["Ga", 0.3386, 0.1659, 0.58], ["Ga", 0.509, 0.5037, 0.5821], ["Ga", 0.6731, 0.8376, 0.5788], ["Ga", 0.5058, 0.9998, 0.582], ["Ga", 0.6758, 0.3333, 0.581], ["Ga", 0.8376, 0.6675, 0.581], ["Ga", 0.8353, 0.1639, 0.5781], ["N", 0.173, 0.6692, 0.5676], ["N", 0.3406, 0.0014, 0.5673], ["N", 0.1748, 0.1724, 0.5668], ["N", 0.3437, 0.5045, 0.5673], ["N", 0.504, 0.8344, 0.5673], ["N", 0.5074, 0.3361, 0.5689], ["N", 0.6722, 0.6683, 0.5676], ["N", 0.8393, 0.0009, 0.5655], ["N", 0.6682, 0.1655, 0.5667], ["N", 0.8392, 0.5024, 0.5671], ["N", 0.0045, 0.8363, 0.5679], ["N", 0.0074, 0.3363, 0.5682], ["Ga", 0.1676, 0.6672, 0.5271], ["Ga", 0.3345, 0.9999, 0.527], ["Ga", 0.1678, 0.1677, 0.5266], ["Ga", 0.3352, 0.5009, 0.527], ["Ga", 0.5001, 0.8339, 0.527], ["Ga", 0.5012, 0.3341, 0.5276], ["Ga", 0.6673, 0.6664, 0.527], ["Ga", 0.8341, 0.9999, 0.5259], ["Ga", 0.6656, 0.1661, 0.5267], ["Ga", 0.834, 0.5003, 0.527], ["Ga", 0.0004, 0.8334, 0.5272], ["Ga", 0.0015, 0.3343, 0.5271], ["N", 0.0, 0.5, 0.5136], ["N", 0.1667, 0.8333, 0.5136], ["N", 0.0, 0.0, 0.5136], ["N", 0.1667, 0.3333, 0.5136], ["N", 0.3333, 0.6667, 0.5136], ["N", 0.3333, 0.1667, 0.5136], ["N", 0.5, 0.5, 0.5136], ["N", 0.6667, 0.8333, 0.5136], ["N", 0.5, 0.0, 0.5136], ["N", 0.6667, 0.3333, 0.5136], ["N", 0.8333, 0.6667, 0.5136], ["N", 0.8333, 0.1667, 0.5136], ["Ga", 0.0, 0.5, 0.4731], ["Ga", 0.1667, 0.8333, 0.4731], ["Ga", 0.0, 0.0, 0.4731], ["Ga", 0.1667, 0.3333, 0.4731], ["Ga", 0.3333, 0.6667, 0.4731], ["Ga", 0.3333, 0.1667, 0.4731], ["Ga", 0.5, 0.5, 0.4731], ["Ga", 0.6667, 0.8333, 0.4731], ["Ga", 0.5, 0.0, 0.4731], ["Ga", 0.6667, 0.3333, 0.4731], ["Ga", 0.8333, 0.6667, 0.4731], ["Ga", 0.8333, 0.1667, 0.4731], ["N", 0.1667, 0.6667, 0.4598], ["N", 0.3333, 1.0, 0.4598], ["N", 0.1667, 0.1667, 0.4598], ["N", 0.3333, 0.5, 0.4598], ["N", 0.5, 0.8333, 0.4598], ["N", 0.5, 0.3333, 0.4598], ["N", 0.6667, 0.6667, 0.4598], ["N", 0.8333, 1.0, 0.4598], ["N", 0.6667, 0.1667, 0.4598], ["N", 0.8333, 0.5, 0.4598], ["N", 0.0, 0.8333, 0.4598], ["N", 1.0, 0.3333, 0.4598], ["Ga", 0.1667, 0.6667, 0.4194], ["Ga", 0.3333, 1.0, 0.4194], ["Ga", 0.1667, 0.1667, 0.4194], ["Ga", 0.3333, 0.5, 0.4194], ["Ga", 0.5, 0.8333, 0.4194], ["Ga", 0.5, 0.3333, 0.4194], ["Ga", 0.6667, 0.6667, 0.4194], ["Ga", 0.8333, 1.0, 0.4194], ["Ga", 0.6667, 0.1667, 0.4194], ["Ga", 0.8333, 0.5, 0.4194], ["Ga", 0.0, 0.8333, 0.4194], ["Ga", 1.0, 0.3333, 0.4194], ["N", 0.0, 0.5, 0.4061], ["N", 0.1667, 0.8333, 0.4061], ["N", 0.0, 0.0, 0.4061], ["N", 0.1667, 0.3333, 0.4061], ["N", 0.3333, 0.6667, 0.4061], ["N", 0.3333, 0.1667, 0.4061], ["N", 0.5, 0.5, 0.4061], ["N", 0.6667, 0.8333, 0.4061], ["N", 0.5, 0.0, 0.4061], ["N", 0.6667, 0.3333, 0.4061], ["N", 0.8333, 0.6667, 0.4061], ["N", 0.8333, 0.1667, 0.4061], ["Ga", 0.0, 0.5, 0.3656], ["Ga", 0.1667, 0.8333, 0.3656], ["Ga", 0.0, 0.0, 0.3656], ["Ga", 0.1667, 0.3333, 0.3656], ["Ga", 0.3333, 0.6667, 0.3656], ["Ga", 0.3333, 0.1667, 0.3656], ["Ga", 0.5, 0.5, 0.3656], ["Ga", 0.6667, 0.8333, 0.3656], ["Ga", 0.5, 0.0, 0.3656], ["Ga", 0.6667, 0.3333, 0.3656], ["Ga", 0.8333, 0.6667, 0.3656], ["Ga", 0.8333, 0.1667, 0.3656], ["N", 0.1667, 0.6667, 0.3524], ["N", 0.3333, 1.0, 0.3524], ["N", 0.1667, 0.1667, 0.3524], ["N", 0.3333, 0.5, 0.3524], ["N", 0.5, 0.8333, 0.3524], ["N", 0.5, 0.3333, 0.3524], ["N", 0.6667, 0.6667, 0.3524], ["N", 0.8333, 1.0, 0.3524], ["N", 0.6667, 0.1667, 0.3524], ["N", 0.8333, 0.5, 0.3524], ["N", 0.0, 0.8333, 0.3524], ["N", 1.0, 0.3333, 0.3524], ["H", 0.3333, 1.0, 0.3313], ["H", 0.1667, 0.1667, 0.3313], ["H", 0.3333, 0.5, 0.3313], ["H", 0.5, 0.8333, 0.3313], ["H", 0.6667, 0.6667, 0.3313], ["H", 0.6667, 0.1667, 0.3313], ["H", 0.8333, 0.5, 0.3313], ["H", 0.0, 0.8333, 0.3313], ["H", 1.0, 0.3333, 0.3313], ["Ga", 0.9972, 0.5019, 0.0003], ["Ga", 0.1584, 0.8318, 0.0019], ["Ga", 0.9875, 0.9949, 0.001], ["Ga", 0.1631, 0.3325, 0.9958], ["Ga", 0.3256, 0.6681, 0.0006], ["Ga", 0.3276, 0.1629, 0.9999], ["Ga", 0.4999, 0.4986, 0.9976], ["Ga", 0.6583, 0.8281, 0.9985], ["Ga", 0.4944, 0.9943, 0.0027], ["Ga", 0.6603, 0.3296, 0.0016], ["Ga", 0.829, 0.6699, 0.9997], ["Ga", 0.8277, 0.1642, 0.0004], ["N", 0.1606, 0.6663, 0.0144], ["N", 0.3276, 0.9981, 0.0138], ["N", 0.1606, 0.1653, 0.0117], ["N", 0.3303, 0.4987, 0.0105], ["N", 0.4943, 0.8275, 0.0144], ["N", 0.4933, 0.3304, 0.013], ["N", 0.6613, 0.6635, 0.0129], ["N", 0.8216, 0.9961, 0.014], ["N", 0.6623, 0.1655, 0.0141], ["N", 0.8277, 0.4996, 0.0129], ["N", 0.9928, 0.8323, 0.0144], ["N", 0.9986, 0.3339, 0.012], ["Ga", 0.1662, 0.6666, 0.0542], ["Ga", 0.3326, 0.0001, 0.054], ["Ga", 0.1658, 0.1671, 0.0528], ["Ga", 0.333, 0.4993, 0.0523], ["Ga", 0.5001, 0.8321, 0.054], ["Ga", 0.499, 0.3334, 0.0535], ["Ga", 0.6659, 0.6664, 0.0531], ["Ga", 0.8309, 0.9989, 0.0537], ["Ga", 0.6668, 0.1667, 0.0541], ["Ga", 0.833, 0.5006, 0.0535], ["Ga", 0.9986, 0.833, 0.0541], ["Ga", 0.0006, 0.3335, 0.0528], ["N", 0.0, 0.5, 0.067], ["N", 0.1667, 0.8333, 0.067], ["N", 0.0, 0.0, 0.067], ["N", 0.1667, 0.3333, 0.067], ["N", 0.3333, 0.6667, 0.067], ["N", 0.3333, 0.1667, 0.067], ["N", 0.5, 0.5, 0.067], ["N", 0.6667, 0.8333, 0.067], ["N", 0.5, 0.0, 0.067], ["N", 0.6667, 0.3333, 0.067], ["N", 0.8333, 0.6667, 0.067], ["N", 0.8333, 0.1667, 0.067], ["Ga", 0.0, 0.5, 0.1075], ["Ga", 0.1667, 0.8333, 0.1075], ["Ga", 0.0, 0.0, 0.1075], ["Ga", 0.1667, 0.3333, 0.1075], ["Ga", 0.3333, 0.6667, 0.1075], ["Ga", 0.3333, 0.1667, 0.1075], ["Ga", 0.5, 0.5, 0.1075], ["Ga", 0.6667, 0.8333, 0.1075], ["Ga", 0.5, 0.0, 0.1075], ["Ga", 0.6667, 0.3333, 0.1075], ["Ga", 0.8333, 0.6667, 0.1075], ["Ga", 0.8333, 0.1667, 0.1075], ["N", 0.1667, 0.6667, 0.1207], ["N", 0.3333, 1.0, 0.1207], ["N", 0.1667, 0.1667, 0.1207], ["N", 0.3333, 0.5, 0.1207], ["N", 0.5, 0.8333, 0.1207], ["N", 0.5, 0.3333, 0.1207], ["N", 0.6667, 0.6667, 0.1207], ["N", 0.8333, 1.0, 0.1207], ["N", 0.6667, 0.1667, 0.1207], ["N", 0.8333, 0.5, 0.1207], ["N", 0.0, 0.8333, 0.1207], ["N", 1.0, 0.3333, 0.1207], ["Ga", 0.1667, 0.6667, 0.1612], ["Ga", 0.3333, 1.0, 0.1612], ["Ga", 0.1667, 0.1667, 0.1612], ["Ga", 0.3333, 0.5, 0.1612], ["Ga", 0.5, 0.8333, 0.1612], ["Ga", 0.5, 0.3333, 0.1612], ["Ga", 0.6667, 0.6667, 0.1612], ["Ga", 0.8333, 1.0, 0.1612], ["Ga", 0.6667, 0.1667, 0.1612], ["Ga", 0.8333, 0.5, 0.1612], ["Ga", 0.0, 0.8333, 0.1612], ["Ga", 1.0, 0.3333, 0.1612], ["N", 0.0, 0.5, 0.1745], ["N", 0.1667, 0.8333, 0.1745], ["N", 0.0, 0.0, 0.1745], ["N", 0.1667, 0.3333, 0.1745], ["N", 0.3333, 0.6667, 0.1745], ["N", 0.3333, 0.1667, 0.1745], ["N", 0.5, 0.5, 0.1745], ["N", 0.6667, 0.8333, 0.1745], ["N", 0.5, 0.0, 0.1745], ["N", 0.6667, 0.3333, 0.1745], ["N", 0.8333, 0.6667, 0.1745], ["N", 0.8333, 0.1667, 0.1745], ["Ga", 0.0, 0.5, 0.215], ["Ga", 0.1667, 0.8333, 0.215], ["Ga", 0.0, 0.0, 0.215], ["Ga", 0.1667, 0.3333, 0.215], ["Ga", 0.3333, 0.6667, 0.215], ["Ga", 0.3333, 0.1667, 0.215], ["Ga", 0.5, 0.5, 0.215], ["Ga", 0.6667, 0.8333, 0.215], ["Ga", 0.5, 0.0, 0.215], ["Ga", 0.6667, 0.3333, 0.215], ["Ga", 0.8333, 0.6667, 0.215], ["Ga", 0.8333, 0.1667, 0.215], ["N", 0.1667, 0.6667, 0.2282], ["N", 0.3333, 1.0, 0.2282], ["N", 0.1667, 0.1667, 0.2282], ["N", 0.3333, 0.5, 0.2282], ["N", 0.5, 0.8333, 0.2282], ["N", 0.5, 0.3333, 0.2282], ["N", 0.6667, 0.6667, 0.2282], ["N", 0.8333, 1.0, 0.2282], ["N", 0.6667, 0.1667, 0.2282], ["N", 0.8333, 0.5, 0.2282], ["N", 0.0, 0.8333, 0.2282], ["N", 1.0, 0.3333, 0.2282], ["H", 0.3333, 1.0, 0.2493], ["H", 0.1667, 0.1667, 0.2493], ["H", 0.3333, 0.5, 0.2493], ["H", 0.5, 0.8333, 0.2493], ["H", 0.6667, 0.6667, 0.2493], ["H", 0.6667, 0.1667, 0.2493], ["H", 0.8333, 0.5, 0.2493], ["H", 0.0, 0.8333, 0.2493], ["H", 1.0, 0.3333, 0.2493], ["O", 0.7306, 0.3206, 0.8188], ["O", 0.9795, 0.2943, 0.9132], ["O", 0.1514, 0.5879, 0.6918], ["O", 0.1345, 0.8346, 0.964], ["O", 0.0349, 0.617, 0.7622], ["O", 0.0152, 0.0522, 0.6165], ["O", 0.8675, 0.0662, 0.7459], ["Ga", 0.8524, 0.0184, 0.6363], ["Ga", 0.9462, 0.4456, 0.9032], ["O", 0.9482, 0.7943, 0.8935], ["Ga", 0.4785, 0.8006, 0.945], ["O", 0.8356, 0.9875, 0.9126], ["Ga", 0.4939, 0.2946, 0.9406], ["O", 0.7708, 0.0589, 0.8585], ["O", 0.3524, 0.4704, 0.6769], ["O", 0.2184, 0.8515, 0.7229], ["Ga", 0.8636, 0.5175, 0.7445], ["O", 0.9103, 0.1653, 0.6634], ["O", 0.2754, 0.0727, 0.8794], ["Sc", 0.7168, 0.0011, 0.7784], ["Ga", 0.9176, 0.3993, 0.8329], ["Ga", 0.1951, 0.0098, 0.7172], ["Ga", 0.1838, 0.1819, 0.6317], ["Ga", 0.2327, 0.4869, 0.7041], ["O", 0.69, 0.8549, 0.6168], ["Sc", 0.5619, 0.6312, 0.7004], ["O", 0.8779, 0.0299, 0.8036], ["Sc", 0.8829, 0.7687, 0.6877], ["O", 0.0363, 0.5603, 0.8175], ["O", 0.4734, 0.2354, 0.7805], ["O", 0.7048, 0.3296, 0.6185], ["O", 0.4416, 0.4558, 0.7741], ["O", 0.4933, 0.2522, 0.6631], ["O", 0.1676, 0.8322, 0.6188], ["Ga", 0.0448, 0.217, 0.8015], ["Sc", 0.9886, 0.2295, 0.8729], ["Ga", 0.1631, 0.7044, 0.9423], ["Sc", 0.4212, 0.0019, 0.8919], ["Ga", 0.7791, 0.6758, 0.8759], ["O", 0.8963, 0.6255, 0.714], ["O", 0.4047, 0.6201, 0.9222], ["O", 0.8203, 0.6653, 0.9609], ["Sc", 0.3802, 0.2901, 0.6898], ["O", 0.2646, 0.8761, 0.9192], ["O", 0.5674, 0.982, 0.8077], ["Ga", 0.0838, 0.976, 0.8855], ["Ga", 0.5315, 0.5627, 0.9272], ["O", 0.5115, 0.4632, 0.9598], ["Ga", 0.2157, 0.7949, 0.6865], ["O", 0.6198, 0.7826, 0.9615], ["O", 0.9972, 0.5401, 0.9628], ["O", 0.3769, 0.8644, 0.6663], ["O", 0.7399, 0.799, 0.8555], ["Ga", 0.8226, 0.5063, 0.9505], ["Sc", 0.6615, 0.423, 0.6495], ["Ga", 0.6908, 0.7146, 0.6401], ["O", 0.0549, 0.9144, 0.7504], ["O", 0.822, 0.1622, 0.9622], ["O", 0.5614, 0.9395, 0.9174], ["O", 0.1274, 0.576, 0.9136], ["Sc", 0.9684, 0.1415, 0.9406], ["O", 0.3383, 0.1537, 0.961], ["O", 0.8099, 0.476, 0.9142], ["O", 0.1914, 0.2025, 0.6686], ["Ga", 0.1069, 0.5341, 0.7867], ["O", 0.8425, 0.8722, 0.6579], ["Ga", 0.6028, 0.0436, 0.8442], ["O", 0.5351, 0.7172, 0.6599], ["O", 0.6664, 0.3286, 0.9622], ["O", 0.3309, 0.1904, 0.7261], ["Ga", 0.93, 0.2631, 0.7434], ["O", 0.5043, 0.9779, 0.9656], ["Ga", 0.4684, 0.82, 0.6402], ["O", 0.1974, 0.204, 0.801], ["O", 0.0283, 0.709, 0.6694], ["Sc", 0.6602, 0.8845, 0.8879], ["Ga", 0.0333, 0.1629, 0.6883], ["Ga", 0.6595, 0.2755, 0.7833], ["O", 0.4517, 0.3373, 0.8386], ["O", 0.0463, 0.3473, 0.7743], ["O", 0.682, 0.6966, 0.9074], ["O", 0.559, 0.1668, 0.861], ["O", 0.3535, 0.6577, 0.6192], ["O", 0.5272, 0.4456, 0.7151], ["Ga", 0.4253, 0.6088, 0.764], ["Ga", 0.3749, 0.5217, 0.639], ["O", 0.2849, 0.8817, 0.7827], ["Sc", 0.2058, 0.4445, 0.9211], ["O", 0.8208, 0.147, 0.6154], ["O", 0.6945, 0.4271, 0.7602], ["O", 0.2002, 0.3315, 0.886], ["O", 0.0031, 0.5099, 0.6195], ["Ga", 0.9063, 0.9291, 0.7361], ["O", 0.314, 0.1408, 0.6179], ["O", 0.8985, 0.3906, 0.7246], ["O", 0.5147, 0.1629, 0.9197], ["O", 0.3046, 0.6968, 0.963], ["O", 0.4637, 0.3835, 0.9093], ["O", 0.7421, 0.5212, 0.8579], ["O", 0.9039, 0.3652, 0.8694], ["O", 0.3882, 0.5968, 0.7261], ["O", 0.0932, 0.0254, 0.923], ["Ga", 0.6251, 0.3456, 0.8477], ["O", 0.4936, 0.8967, 0.8671], ["O", 0.7461, 0.1891, 0.7669], ["O", 0.5482, 0.8036, 0.7694], ["O", 0.09, 0.3064, 0.7143], ["O", 0.1511, 0.3226, 0.9571], ["O", 0.0216, 0.0611, 0.8603], ["O", 0.0055, 0.289, 0.8315], ["Ga", 0.1426, 0.81, 0.7587], ["Sc", 0.3712, 0.0385, 0.6474], ["Ga", 0.8574, 0.9684, 0.8402], ["Ga", 0.4939, 0.3546, 0.749], ["Ga", 0.4116, 0.8323, 0.7896], ["Sc", 0.8692, 0.3178, 0.6379], ["O", 0.2436, 0.9912, 0.6793], ["O", 0.5343, 0.5254, 0.6218], ["Ga", 0.3815, 0.3063, 0.8028], ["Sc", 0.3412, 0.2782, 0.8764], ["O", 0.3004, 0.6293, 0.7866], ["O", 0.7533, 0.7778, 0.7184], ["Sc", 0.8661, 0.8381, 0.9323], ["O", 0.2258, 0.3591, 0.6189], ["O", 0.6938, 0.6025, 0.6707], ["O", 0.0165, 0.9975, 0.7037], ["O", 0.8349, 0.6555, 0.62], ["Ga", 0.0116, 0.6794, 0.6319], ["Ga", 0.2225, 0.9913, 0.9407], ["O", 0.4907, 0.9775, 0.6201], ["Ga", 0.9573, 0.5212, 0.6936], ["O", 0.8246, 0.4133, 0.6676], ["O", 0.9391, 0.9751, 0.9647], ["Sc", 0.6428, 0.1185, 0.9416]]}, "definitions": "The barrier for holes is the channel's valence edge less the insulator's, and that for electrons is the insulator's conduction edge less the channel's. By our own rule, the glass's valence edge passes over one filled level for every 20 anions, which in oxides usually puts it 0.2 to 0.7 eV under the highest, and with nitrogen can put it further. Its conduction edge passes over up to as many empty levels that are spread over fewer than ten atoms.", "run_times": ["r²SCAN and HSE06 on the channel's crystal (4 atoms): 11 s on 16 vCPUs (Intel Xeon).", "melt, quench and vibrations of the glass with PET-MAD, 6 runs (115 atoms): 1,073 to 2,518 s each on 4 vCPUs (AMD EPYC, Intel Xeon).", "r²SCAN relaxation of the glass in the DFT code, 6 runs (115 atoms): 68 to 419 s each on 16 vCPUs (AMD EPYC, Intel Xeon).", "levels of the glass in the DFT code, once with HSE06 and twice with dielectric-dependent PBE0, 6 runs (115 atoms): 384 to 700 s each on 16 vCPUs (AMD EPYC, Intel Xeon).", "melt and quench of the insulator on the channel with PET-MAD, 10 runs (302 atoms): 812 to 4,090 s each on 16 vCPUs (AMD EPYC, Intel Xeon).", "r²SCAN relaxation of the stack in the DFT code, 10 runs (392 atoms): 371 to 760 s each on 16 vCPUs (AMD EPYC)."]}